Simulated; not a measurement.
{"formula": "Li4Al3Si3O12Cl", "space_group": "P-43n", "property": "Raman spectrum", "method": {"name": "harmonic modes at Γ, from force constants, Born charges and Raman tensors by perturbation theory in r²SCAN, with Placzek's formula for a powder's areas at 532 nm and 300 K, off resonance", "program": "The DFT code, with our own scripts for the modes, their symmetries and their areas", "known_error": "In our tests on 40 insulators, half of 110 measured Raman lines were met within 1.4%, and nine in ten within 7%; the line of largest area was the one that is measured strongest in 8 of 10 crystals (whose spectra we took from memory), and no efficiency was set against a measured one."}, "notes": ["Strongest means of largest area. Widths aren't calculated, and a narrow line may stand taller.", "Only a few kinds of bond are examined in naming a mode's motion, so it may also stretch others.", "Stability away from Γ wasn't calculated.", "The remaining notes are on the crystal's structure and ground state.", "The gap in r²SCAN is typically 20 to 30% too narrow, by our tests."], "structure": {"cell": {"a": 8.425}, "sites": [["Li", "8e", 0.1743, 0.1743, 0.1743], ["Al", "6c", 0.25, 0.5, 0], ["Si", "6d", 0.25, 0, 0.5], ["O", "24i", 0.0927, 0.3683, 0.6433], ["Cl", "2a", 0, 0, 0]], "relaxed_in": "r²SCAN", "starting_structure": "a calculated one from the Materials Project"}, "values": {"lines_allowed_by_symmetry": 32, "strongest_line_cm-1": 546, "strongest_line_percent_of_area": 62, "strongest_line_efficiency_1e-9_per_cm_per_sr": 29, "total_efficiency_1e-9_per_cm_per_sr": 47, "lines": [{"frequency_cm-1": 114, "symmetry": "T2", "area_percent_of_strongest": "<1", "kinetic_energy_and_motion": "Cl 85%"}, {"frequency_cm-1": 130, "symmetry": "T2", "area_percent_of_strongest": "<1", "kinetic_energy_and_motion": "O 56%, Al 20%, Si 18%"}, {"frequency_cm-1": 178, "symmetry": "T2", "area_percent_of_strongest": "<1", "kinetic_energy_and_motion": "O 84%"}, {"frequency_cm-1": 190, "symmetry": "E", "area_percent_of_strongest": "<1", "kinetic_energy_and_motion": "O 64%, Al 20%"}, {"frequency_cm-1": 209, "symmetry": "T2", "area_percent_of_strongest": "<1", "kinetic_energy_and_motion": "O 42%, Al 25%, Si 25%"}, {"frequency_cm-1": 261, "symmetry": "T2", "area_percent_of_strongest": "<1", "kinetic_energy_and_motion": "Li 86%"}, {"frequency_cm-1": 278, "symmetry": "A1", "area_percent_of_strongest": 13, "kinetic_energy_and_motion": "O 63%, Li 37%"}, {"frequency_cm-1": 290, "symmetry": "E", "area_percent_of_strongest": "<1", "kinetic_energy_and_motion": "O 82%"}, {"frequency_cm-1": 295, "symmetry": "T2", "area_percent_of_strongest": 6, "kinetic_energy_and_motion": "O 75%, Li 16%"}, {"frequency_cm-1": 326, "symmetry": "T2", "area_percent_of_strongest": "<1", "kinetic_energy_and_motion": "Li 49%, O 34%, Al 17%"}, {"frequency_cm-1": 335, "symmetry": "E", "area_percent_of_strongest": "<1", "kinetic_energy_and_motion": "Li 89%"}, {"frequency_cm-1": 351, "symmetry": "T2", "area_percent_of_strongest": 3, "kinetic_energy_and_motion": "Li 62%, O 28%"}, {"frequency_cm-1": 360, "symmetry": "A1", "area_percent_of_strongest": 2, "kinetic_energy_and_motion": "Li 60%, O 40%"}, {"frequency_cm-1": 369, "symmetry": "E", "area_percent_of_strongest": "<1", "kinetic_energy_and_motion": "Li 69%, O 27%"}, {"frequency_cm-1": 392, "symmetry": "T2", "area_percent_of_strongest": "<1", "kinetic_energy_and_motion": "O 40%, Li 36%, Al 20%"}, {"frequency_cm-1": 434, "symmetry": "E", "area_percent_of_strongest": "<1", "kinetic_energy_and_motion": "O 52%, Li 24%, Al 17%"}, {"frequency_cm-1": 440, "symmetry": "T2", "area_percent_of_strongest": 2, "kinetic_energy_and_motion": "O 47%, Al 22%, Li 17%"}, {"frequency_cm-1": 450, "symmetry": "T2", "area_percent_of_strongest": "<1", "kinetic_energy_and_motion": "O 50%, Al 28%"}, {"frequency_cm-1": 479, "symmetry": "T2", "area_percent_of_strongest": 3, "kinetic_energy_and_motion": "O 58%, Si 30%"}, {"frequency_cm-1": 527, "symmetry": "E", "area_percent_of_strongest": "<1", "kinetic_energy_and_motion": "O 77%"}, {"frequency_cm-1": 546, "symmetry": "A1", "area_percent_of_strongest": 100, "kinetic_energy_and_motion": "O 97%"}, {"frequency_cm-1": 565, "symmetry": "E", "area_percent_of_strongest": "<1", "kinetic_energy_and_motion": "O 88%"}, {"frequency_cm-1": 659, "symmetry": "E", "area_percent_of_strongest": "<1", "kinetic_energy_and_motion": "O 53%, Al 32%"}, {"frequency_cm-1": 701, "symmetry": "T2", "area_percent_of_strongest": "<1", "kinetic_energy_and_motion": "Al 43%, O 41%, Si 16%"}, {"frequency_cm-1": 749, "symmetry": "T2", "area_percent_of_strongest": "<1", "kinetic_energy_and_motion": "O 42%, Al 37%, Si 21%"}, {"frequency_cm-1": 764, "symmetry": "T2", "area_percent_of_strongest": 2, "kinetic_energy_and_motion": "O 47%, Al 37%, Si 16%"}, {"frequency_cm-1": 926, "symmetry": "A1", "area_percent_of_strongest": 16, "kinetic_energy_and_motion": "O 100%; stretches Si–O"}, {"frequency_cm-1": 941, "symmetry": "T2", "area_percent_of_strongest": 6, "kinetic_energy_and_motion": "O 67%, Si 31%; stretches Si–O"}, {"frequency_cm-1": 949, "symmetry": "T2", "area_percent_of_strongest": 2, "kinetic_energy_and_motion": "O 64%, Si 34%; stretches Si–O"}, {"frequency_cm-1": 963, "symmetry": "T2", "area_percent_of_strongest": 2, "kinetic_energy_and_motion": "O 64%, Si 35%; stretches Si–O"}, {"frequency_cm-1": 966, "symmetry": "E", "area_percent_of_strongest": "<1", "kinetic_energy_and_motion": "O 86%; stretches Si–O"}, {"frequency_cm-1": 1027, "symmetry": "E", "area_percent_of_strongest": 1, "kinetic_energy_and_motion": "O 65%, Si 32%; stretches Si–O"}], "optical_modes_by_where_symmetry_allows_them": {"Raman": "4A1 + 10E", "Raman and infrared": "18T2", "neither Raman nor infrared": "6A2 + 17T1"}, "mean_electronic_permittivity": 2.36}, "ground_state": {"method": "r²SCAN", "program": "dft", "energy_above_hull_meV_per_atom": 5, "magnetic_order": "none"}, "notes_on_the_results": {"notes": ["In the vibration at 546 cm⁻¹, with the largest move of an atom taken as 0.1 Å, the first-order changes of length include +0.03 Å for Si–O (1.63 Å long), +0.06 Å for Al–O (1.75 Å long), −0.11 Å for Li–O (2.01 Å long) and +0.04 Å for Li–Cl (2.54 Å long).", "Polar modes are given at their transverse frequencies, with only the Raman area that is scattered within about 15 cm⁻¹ of those. Their longitudinal and oblique waves scatter at other frequencies, up to 1051 cm⁻¹, and are left out of the lines, the total and the shares."]}, "run_times": {"this_property": ["r²SCAN DFPT Γ-point phonons, permittivity and Born charges with their ground state (46 atoms, 3×3×3 k-mesh, further k-points of its own for the field's response): 85 s on 16 vCPUs (AMD EPYC).", "r²SCAN DFPT Raman tensors and χ⁽²⁾ with their ground state (46 atoms, 2×2×2 k-mesh, 3×3×3 k-mesh for the density and further k-points of its own for the field's response): 85 s on 16 vCPUs (Intel Xeon).", "Together these used 45 vCPU-minutes."]}}